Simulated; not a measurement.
{"formula": "BaSr3Ni", "space_group": "Pmn2_1", "property": "magnetic ground state among collinear orders", "method": {"name": "r²SCAN+rVV10", "program": "dft", "known_error": "On metals of V to Ni other than oxides and halides in our tests, it told rightly whether a magnet has a net moment or is an antiferromagnet in 82 of 96, made strong magnets' net moments 14% too large on average, and gave moments to 13 of 22 that have no magnetic order. Its competing phases and elements may have used any of our builds. Put on one zero, their energies agreed within 0.13 meV per atom in nine of ten, but about one magnetic run in fifty ended in another state."}, "notes": ["The moments are spins alone, and a site's is that within a sphere whose radius is about 0.4 of its atom's shortest bond.", "Moments that are too large can reverse the polarisation's sign, as they do in iron.", "In our tests, without rVV10, r²SCAN made most magnetic metals' net moments too large, a few by over half. A weak moment can be several times too large, and even a large one may not be real."], "caution": "Some of these results are doubtful; see the notes after them.", "structure": {"cell": {"a": 8.553, "b": 7.414, "c": 7.104}, "sites": [["Ba", "2a", 0, 0.1733, 0], ["Sr", "2a", 0, 0.8175, 0.4784], ["Sr", "4b", 0.2496, 0.3419, 0.4877], ["Ni", "2a", 0, 0.4976, 0.2352]], "relaxed_in": "r²SCAN+rVV10", "starting_structure": "a calculated one from the Alexandria database"}, "values": {"magnetic_order": "ferromagnetic", "kind_of_order_is_decided_in_this_method": true, "net_moment_μB_per_formula_unit": 0.36, "magnetisation_T": 0.018, "site_moments_μB": {"Ni": 0.16}, "spin_polarisation_at_fermi_level_percent": -1, "list_of_orders": [{"order": "parallel spins", "energy_meV_per_magnetic_atom": 0}, {"order": "no moments", "energy_meV_per_magnetic_atom": 7.3}]}, "ground_state": {"method": "r²SCAN+rVV10", "program": "dft", "energy_above_hull_meV_per_atom": 56}, "notes_on_the_results": {"notes": ["By their coarse meshes of k-points, the list's energies can be several meV off.", "The polarisation is averaged over about 0.1 eV, and is negative since it favours the minority spin.", "DFT often gives a metal weak moments that the real one lacks, so this one's may not be real.", "This is the lowest state found from 11 collinear starts. The list's distances and energies, per Ni, are from rougher runs with fewer k-points, on the structure relaxed from parallel spins. With the two compared states relaxed and with the full k-points, the best other state lies 16.0 meV per Ni higher."]}}